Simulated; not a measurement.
{"material": "amorphous SiO₂/largely crystalline HfO₂ with an oxide layer of 75% Tc and 25% B", "family": "dipole layers between amorphous silica and largely crystalline hafnia", "design": {"dopant": "B", "codopant": "Tc", "share": 75}, "added_cations_1e14_per_cm2": {"B": 1.81, "Tc": 5.44}, "method": "Learned potentials made this structure. NEP89 quenched the two films, and PET-MAD relaxed them, and then, with every mass set to 25 u, melted the middle of the stack at 5000 K, held it at 3200 K for 4.5 ps, cooled it to 1400 K in 9 ps and then to 100 K, and relaxed it. r²SCAN at 500 eV (PAW, Γ point, dipole correction) then relaxed it for up to 12 steps, towards 0.12 eV/Å. Atoms tagged 0 stayed where the potentials put them, and those tagged 2 moved as one body. The undoped stacks' and crystalline oxides' values were calculated beforehand in the DFT code, with the same PAW files. A threshold shift is the vacuum step of a blank, which is the same stack with a layer of HfO₂, less this stack's. In trials with Tc alone, no chain of bonds joined the silica to the hafnia in 8 of 11 cells. The shift of such a cell is that of two separate faces with the oxide between them, and not of a bonded gate stack.", "check_against_measurements": "This method missed its check: for six elements, differences between mean shifts were 0.32 V off, where 0.25 was allowed and predicting no change gives 0.44. That supports a large change's direction, and not its size. The other quantities are unchecked. No measured shift was compared for B. No measured shift was compared for Tc.", "limits": "There is no silicon channel, gate metal or fixed charge, and the layer was put at the interface by hand. The potentials have no explicit long-range electrostatics. PET-MAD's energies favour large dipoles more than r²SCAN's do, so it probably exaggerates differences between layers. The slab's free faces can set its gap. The melt's height is fixed by an assumed volume for each oxide, which the added thickness mostly repeats.", "note": "This is one small glass. Its step scatters from glass to glass by 0.6 to 1.2 V, depending on the layer, so only the mean of many is a prediction. A state's shares are as the DFT code divides it among the atoms, and another division would give other shares.", "zero_of_the_shifts": "The blank only adds HfO₂ to HfO₂, which should shift nothing, yet its vacuum step lies 0.26 ± 0.05 V from that of the stack with no layer, for an unknown cause. So the zero of these shifts is unsure by about that much, and those from the blank were mostly more negative than the measured ones.", "r2SCAN": {"vacuum_step_hafnia_less_silica_eV": -0.565, "slab_gap_eV": 0.803, "highest_filled_state_shares": {"O": 0.96, "Si": 0.0, "Hf": 0.04, "Tc": 0.0, "B": 0.0}, "lowest_empty_state_shares": {"O": 0.45, "Si": 0.01, "Hf": 0.03, "Tc": 0.51, "B": 0.0}, "threshold_shift_V": -1.061, "largest_force_left_eV_per_angstrom": 0.491, "dopants": {"B": {"effective_coordination_number": 2.98, "oxygen_bond_angstrom": 1.366, "share_of_its_oxygens_on_Si": 0.33, "share_of_its_oxygens_on_Hf": 0.5}, "Tc": {"effective_coordination_number": 3.97, "oxygen_bond_angstrom": 1.727, "share_of_its_oxygens_on_Si": 0.08, "share_of_its_oxygens_on_Hf": 0.4}}, "Si_O_Si_bridges": 46, "oxygens_on_one_Si": 4, "O_O_bonds": 0}, "structure_from_the_learned_potentials": {"cell_angstrom": [10.5, 10.5, 32.0], "elements": "O Si O O O O O O O O O O O Si Si Si O O Si Si O O O O Si Si O Si Si O Si O Si O O O O Si O Si Si O O O Si O O O O O Si O O O O O O O Si O Si O Si O O Si Si Si Si O O O O Hf O O O Hf O O O Hf O O Hf O O Hf Hf O O Hf O O O O Hf O O O O Hf Hf O Hf O Hf Hf O Hf O O O Hf O O Hf O O Hf O O O Hf Hf O Hf O O O O Hf Hf O O Hf O O O O O Hf O O Tc O O O O O O O O O O O O O O B O Tc O O O Tc O Tc O Tc O O O Tc B O", "tags": "10011000111011110011001000001110011011000111110101101001111000011100110012112122211122112221111112212122222121121222112122112111221221122111222111111111111111111111111111111111", "positions_angstrom": [[6.54, 9.693, 14.141], [8.002, 7.991, 6.298], [7.133, 3.147, 7.669], [7.996, 6.496, 9.674], [1.237, 6.271, 10.847], [8.863, 3.274, 5.761], [6.727, 7.056, 5.911], [1.797, 2.548, 8.748], [10.111, 7.394, 12.508], [9.549, 6.277, 15.176], [4.625, 5.96, 13.027], [3.029, 1.208, 6.834], [10.19, 10.016, 12.377], [5.974, 0.68, 13.753], [10.016, 3.425, 11.947], [3.484, 6.959, 13.635], [7.755, 9.486, 5.636], [6.931, 1.698, 5.412], [4.91, 5.018, 11.736], [3.621, 9.965, 12.396], [6.109, 5.636, 8.044], [7.339, 0.576, 7.772], [0.015, 3.514, 10.407], [2.779, 5.827, 8.65], [5.842, 5.8, 6.457], [6.678, 1.872, 8.539], [9.803, 2.257, 8.217], [6.895, 0.259, 6.214], [4.412, 8.824, 9.717], [1.976, 6.411, 13.377], [0.706, 6.201, 12.38], [10.271, 7.116, 8.429], [10.006, 3.238, 6.898], [2.184, 0.167, 12.155], [5.658, 3.594, 12.005], [5.298, 10.439, 6.216], [5.908, 5.739, 10.726], [6.947, 2.639, 11.622], [10.113, 4.796, 7.344], [2.876, 5.554, 7.05], [8.895, 7.682, 9.087], [6.973, 2.142, 10.082], [8.398, 3.292, 11.908], [4.469, 9.83, 11.001], [9.415, 8.705, 11.867], [0.281, 2.109, 12.566], [8.03, 8.326, 7.883], [3.476, 5.003, 10.976], [1.516, 6.285, 6.465], [4.425, 0.466, 13.388], [0.679, 0.684, 11.876], [4.183, 9.732, 8.382], [6.789, 1.292, 12.503], [0.881, 2.665, 6.249], [4.234, 6.1, 6.326], [9.329, 8.696, 10.257], [3.542, 8.481, 13.064], [3.303, 7.724, 10.2], [2.699, 6.206, 10.18], [3.01, 3.944, 6.856], [10.464, 6.344, 7.005], [6.355, 4.455, 5.642], [4.367, 0.51, 7.419], [10.487, 4.783, 12.682], [0.439, 0.9, 10.274], [6.4, 6.47, 9.411], [2.219, 2.569, 7.168], [7.271, 3.165, 6.056], [0.371, 2.281, 9.435], [5.755, 7.964, 9.406], [9.401, 7.14, 5.999], [5.075, 1.674, 8.322], [7.542, 10.121, 21.958], [9.2, 10.053, 26.16], [5.125, 9.514, 22.181], [3.661, 8.197, 18.831], [5.7, 8.589, 24.767], [9.227, 6.027, 22.538], [2.2, 0.812, 24.58], [2.201, 3.338, 24.768], [7.451, 0.846, 26.536], [6.695, 8.29, 21.373], [9.078, 2.205, 20.977], [5.879, 9.586, 19.734], [7.45, 7.471, 25.056], [3.949, 6.097, 26.528], [9.039, 1.447, 14.575], [3.857, 2.586, 19.691], [2.201, 10.054, 26.161], [3.952, 8.905, 26.588], [9.198, 0.807, 24.577], [5.794, 0.881, 22.492], [7.466, 7.526, 19.569], [7.261, 2.255, 18.9], [5.011, 1.908, 18.226], [7.597, 7.354, 22.87], [7.324, 3.173, 20.617], [3.951, 0.847, 26.531], [2.201, 8.588, 24.769], [6.731, 0.455, 17.466], [5.701, 6.064, 24.575], [3.708, 6.239, 19.791], [3.95, 2.222, 25.061], [9.2, 3.332, 24.772], [5.701, 4.806, 26.157], [7.447, 3.657, 26.586], [3.949, 7.473, 25.058], [0.305, 3.3, 21.074], [7.449, 8.905, 26.583], [3.978, 9.278, 20.492], [5.428, 8.291, 16.999], [0.452, 3.654, 26.586], [4.416, 4.447, 20.042], [5.701, 10.056, 26.16], [9.202, 8.584, 24.768], [0.448, 6.095, 26.536], [9.143, 0.742, 22.434], [5.619, 2.228, 20.992], [9.204, 6.056, 24.576], [2.242, 0.92, 22.258], [2.195, 6.061, 24.578], [3.951, 3.656, 26.586], [0.239, 7.42, 22.963], [0.84, 8.199, 21.275], [0.45, 7.467, 25.062], [0.108, 4.619, 22.408], [6.987, 9.167, 18.167], [3.407, 0.669, 20.436], [0.451, 8.904, 26.588], [7.45, 6.098, 26.528], [2.409, 1.369, 15.977], [2.2, 4.805, 26.16], [7.449, 2.22, 25.062], [4.91, 7.303, 20.969], [10.009, 4.588, 19.594], [0.451, 2.219, 25.06], [5.7, 3.339, 24.766], [7.894, 3.958, 14.376], [8.374, 2.872, 16.788], [2.429, 9.336, 21.886], [5.703, 0.813, 24.579], [9.201, 4.804, 26.16], [0.448, 0.844, 26.532], [7.11, 5.732, 16.393], [7.906, 2.501, 15.227], [9.648, 6.963, 20.683], [0.096, 10.396, 16.941], [0.978, 9.049, 19.208], [6.217, 1.693, 15.011], [0.724, 3.539, 16.046], [7.428, 4.909, 18.955], [2.165, 2.684, 21.044], [2.516, 8.772, 16.592], [8.799, 9.956, 18.973], [7.192, 7.431, 14.138], [10.442, 10.045, 21.577], [3.407, 3.891, 15.554], [8.184, 8.371, 16.547], [9.342, 6.518, 17.889], [7.211, 8.699, 13.533], [7.441, 2.065, 22.922], [8.785, 5.893, 19.35], [3.931, 1.669, 22.975], [0.443, 1.369, 19.201], [3.868, 7.008, 15.207], [2.276, 2.988, 16.43], [2.533, 3.155, 18.221], [3.745, 7.702, 16.929], [7.878, 8.824, 12.376], [10.464, 10.346, 18.602], [3.385, 6.113, 17.644], [0.464, 1.886, 22.824], [7.97, 4.966, 21.353], [8.061, 6.877, 15.636], [6.319, 1.561, 18.187], [2.05, 6.697, 20.635]]}, "structure_after_r2SCAN": {"cell_angstrom": [10.5, 10.5, 32.0], "elements": "O Si O O O O O O O O O O O Si Si Si O O Si Si O O O O Si Si O Si Si O Si O Si O O O O Si O Si Si O O O Si O O O O O Si O O O O O O O Si O Si O Si O O Si Si Si Si O O O O Hf O O O Hf O O O Hf O O Hf O O Hf Hf O O Hf O O O O Hf O O O O Hf Hf O Hf O Hf Hf O Hf O O O Hf O O Hf O O Hf O O O Hf Hf O Hf O O O O Hf Hf O O Hf O O O O O Hf O O Tc O O O O O O O O O O O O O O B O Tc O O O Tc O Tc O Tc O O O Tc B O", "tags": "10011000111011110011001000001110011011000111110101101001111000011100110012112122211122112221111112212122222121121222112122112111221221122111222111111111111111111111111111111111", "positions_angstrom": [[6.524, 9.732, 14.16], [8.002, 7.991, 6.298], [7.133, 3.147, 7.669], [7.985, 6.495, 9.665], [1.192, 6.249, 10.821], [8.863, 3.274, 5.761], [6.727, 7.056, 5.911], [1.797, 2.548, 8.748], [10.074, 7.364, 12.506], [9.246, 6.536, 15.66], [4.582, 5.95, 13.094], [3.029, 1.208, 6.834], [10.107, 10.001, 12.376], [5.915, 0.686, 13.763], [9.977, 3.397, 11.97], [3.411, 6.927, 13.704], [7.755, 9.486, 5.636], [6.931, 1.698, 5.412], [4.886, 5.053, 11.767], [3.573, 9.92, 12.429], [6.109, 5.636, 8.044], [7.339, 0.576, 7.772], [-0.022, 3.473, 10.43], [2.779, 5.827, 8.65], [5.842, 5.8, 6.457], [6.678, 1.872, 8.539], [9.803, 2.257, 8.217], [6.895, 0.259, 6.214], [4.386, 8.823, 9.723], [1.927, 6.391, 13.346], [0.665, 6.175, 12.357], [10.271, 7.116, 8.429], [10.006, 3.238, 6.898], [2.121, 0.094, 12.189], [5.633, 3.619, 12.003], [5.298, 10.439, 6.216], [5.881, 5.776, 10.751], [6.913, 2.651, 11.636], [10.113, 4.796, 7.344], [2.876, 5.554, 7.05], [8.895, 7.682, 9.087], [6.966, 2.148, 10.09], [8.355, 3.302, 11.971], [4.422, 9.804, 11.028], [9.353, 8.67, 11.892], [0.209, 2.064, 12.594], [8.03, 8.326, 7.883], [3.456, 5.042, 11.0], [1.516, 6.285, 6.465], [4.371, 0.454, 13.392], [0.627, 0.648, 11.894], [4.183, 9.732, 8.382], [6.734, 1.318, 12.531], [0.881, 2.665, 6.249], [4.234, 6.1, 6.326], [9.279, 8.688, 10.279], [3.535, 8.453, 13.135], [3.257, 7.738, 10.189], [2.666, 6.216, 10.178], [3.01, 3.944, 6.856], [10.464, 6.344, 7.005], [6.355, 4.455, 5.642], [4.367, 0.51, 7.419], [10.464, 4.756, 12.688], [0.443, 0.888, 10.285], [6.387, 6.475, 9.418], [2.219, 2.569, 7.168], [7.271, 3.165, 6.056], [0.369, 2.267, 9.44], [5.732, 7.966, 9.411], [9.401, 7.14, 5.999], [5.075, 1.674, 8.322], [6.438, 9.803, 22.241], [8.107, 9.68, 26.453], [4.026, 9.057, 22.4], [2.762, 8.007, 18.823], [4.607, 8.216, 25.06], [8.158, 5.709, 22.791], [1.107, 0.439, 24.873], [1.108, 2.964, 25.062], [6.357, 0.473, 26.829], [5.691, 7.97, 21.587], [8.008, 1.819, 21.286], [4.772, 9.294, 19.967], [6.356, 7.098, 25.35], [2.855, 5.724, 26.821], [8.914, 1.41, 14.996], [2.799, 2.197, 20.048], [1.107, 9.681, 26.454], [2.858, 8.532, 26.881], [8.105, 0.434, 24.87], [4.663, 0.457, 22.772], [6.672, 7.463, 19.841], [6.144, 2.435, 19.289], [4.009, 1.701, 18.557], [6.537, 7.024, 23.118], [6.267, 2.832, 21.186], [2.857, 0.474, 26.825], [1.107, 8.214, 25.062], [5.94, 0.474, 17.937], [4.608, 5.69, 24.868], [2.816, 5.915, 19.835], [2.857, 1.849, 25.354], [8.107, 2.959, 25.065], [4.607, 4.433, 26.45], [6.354, 3.284, 26.88], [2.855, 7.1, 25.351], [-0.775, 2.908, 21.283], [6.356, 8.532, 26.876], [2.804, 8.815, 20.783], [4.672, 8.331, 17.187], [-0.642, 3.281, 26.88], [3.112, 4.132, 20.426], [4.608, 9.682, 26.453], [8.108, 8.211, 25.062], [-0.646, 5.722, 26.83], [8.062, 0.39, 22.756], [4.501, 1.865, 21.32], [8.11, 5.683, 24.869], [1.159, 0.586, 22.602], [1.101, 5.688, 24.871], [2.858, 3.283, 26.879], [-0.789, 7.038, 23.253], [-0.206, 7.933, 21.617], [-0.644, 7.094, 25.355], [-1.024, 4.247, 22.594], [6.058, 9.124, 18.509], [2.346, 0.259, 20.741], [-0.642, 8.53, 26.881], [6.356, 5.725, 26.821], [1.55, 1.126, 16.175], [1.106, 4.432, 26.453], [6.356, 1.846, 25.355], [4.065, 6.902, 20.941], [8.887, 4.269, 19.815], [-0.643, 1.846, 25.354], [4.607, 2.966, 25.059], [7.88, 3.928, 14.621], [7.855, 2.795, 17.123], [1.354, 9.056, 22.299], [4.61, 0.44, 24.872], [8.107, 4.431, 26.453], [-0.645, 0.471, 26.825], [6.669, 5.7, 16.349], [7.731, 2.488, 15.484], [8.734, 6.626, 20.977], [-0.752, 10.238, 17.265], [0.118, 8.972, 19.588], [6.104, 1.675, 15.052], [0.182, 3.53, 16.11], [6.402, 5.081, 18.941], [1.092, 2.315, 21.373], [1.772, 8.336, 16.481], [7.935, 9.807, 19.317], [7.039, 7.449, 14.249], [9.334, 9.671, 21.906], [2.933, 3.499, 16.062], [7.43, 8.372, 16.892], [8.59, 6.399, 18.169], [7.159, 8.688, 13.605], [6.318, 1.72, 23.187], [7.852, 5.705, 19.512], [2.857, 1.296, 23.282], [-0.55, 1.255, 19.545], [3.595, 6.903, 15.315], [1.565, 2.732, 16.697], [1.529, 2.805, 18.503], [3.096, 7.503, 17.053], [7.832, 8.739, 12.445], [9.573, 10.206, 18.919], [2.891, 5.841, 17.699], [-0.641, 1.533, 23.118], [6.841, 4.698, 21.551], [7.646, 6.968, 15.886], [5.358, 1.554, 18.566], [1.377, 6.907, 20.752]]}, "run_times": ["melt and quench of 2 cells with the learned potential PET-MAD, 64 runs (176 atoms): 3,810 to 7,221 s each on 4 vCPUs (AMD EPYC).", "r²SCAN relaxation, 127 runs (176 atoms): 197 to 989 s each on 16 vCPUs (AMD EPYC, Intel Xeon).", "HSE06 single point, 3 runs (176 atoms): 1,290 to 1,454 s each on 16 vCPUs (AMD EPYC, Intel Xeon)."]}